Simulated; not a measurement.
{"formula": "ZrTiNb", "space_group": "C2/m", "property": "plasma frequency and Fermi velocity", "method": {"name": "r²SCAN", "program": "The DFT code and BoltzTraP2 26.3.1", "known_error": "In our tests on 28 metals, its plasma frequencies missed the measured ones by 13% in the median and were mostly too high, most of all in the magnets Fe and FeSn, at 1.7 and 2.6 times the measured."}, "notes": ["BoltzTraP2 interpolated the bands from 1472 irreducible k-points. The sums over the Fermi surface are at 300 K, without spin–orbit coupling. The plasma frequency is Drude's, unscreened. All electrons are taken to have one mean free path λ, which isn't calculated. Correlations that make electrons heavier are left out."], "structure": {"cell": {"a": 10.444, "b": 3.365, "c": 7.019, "beta": 107.89}, "sites": [["Zr", "4i", 0.1659, 0, 0.1062], ["Ti", "4i", 0.1455, 0, 0.5407], ["Nb", "4i", 0.4734, 0, 0.2511]], "relaxed_in": "r²SCAN", "starting_structure": "a calculated one from the Alexandria database"}, "values": {"plasma_frequency_eV": 3.43, "rms_fermi_velocity_1e5_m_per_s": 2.77, "resistivity_times_mean_free_path_1e-16_ohm_m2": 12.6, "lowest_plasma_frequency_eV": 2.73, "highest_plasma_frequency_eV": 4.16, "resistivity_times_mean_free_path_along_best_axis_1e-16_ohm_m2": 8.86, "resistivity_times_mean_free_path_along_worst_axis_1e-16_ohm_m2": 18.9}, "ground_state": {"method": "r²SCAN", "program": "dft", "energy_above_hull_meV_per_atom": 90, "magnetic_order": "none"}, "notes_on_the_results": {"notes": ["The plasma frequency is 4.16 eV along b, 3.23 at 12° from c and 2.73 at 12° from the normal to the bc plane, with a root mean square of 3.43. On their own k-mesh, these sums have 1.14 states per eV and atom at the Fermi level.", "The resistivity times λ is 8.86 × 10⁻¹⁶ Ω m² along b, 14.0 at 10° from c and 18.9 at 10° from the normal to the bc plane, with a harmonic mean of 12.6."]}, "run_times": {"this_property": ["r²SCAN single point with band energies, 5 runs (6 atoms, 400 k-points): from 10 s (bands at 516 k-points) to 13 s (bands at 1,472 k-points) on 16 vCPUs (AMD EPYC), summing to 56 s.", "BoltzTraP2, band interpolation and Boltzmann transport, 3 runs (6 atoms, 8 bands): from 3 s (209 irreducible k-points) to 14 s (1,472 irreducible k-points) on 4 vCPUs (AMD EPYC), summing to 23 s.", "Together these used 16 vCPU-minutes."]}}